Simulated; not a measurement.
{"title": "The resistivity that dilute Cu adds to Ni2Si", "method": "Plane-wave PAW DFT in our DFT code, at 570 eV with a Fermi–Dirac smearing of 0.1 eV. In a small cell of 72 sites, r²SCAN relaxed each defect from one or more shaken starts with no symmetry, and the lowest end was searched for lower electronic and magnetic states in each functional but LAK, which is run without spin, and only where r²SCAN finds no moment. A moment that gains under 0.01 eV is dropped. That form, and up to two within 0.2 eV of it, were then relaxed with their symmetry held in a large cell of 192 sites at the crystal's own lattice, which chose between them. The resistivity is that of a lone defect in the infinite metal, to all orders in the large cell's self-consistent potential (on 3×3×3 k-points), and is averaged over its equivalent sites and orientations. One at.% is one defect for each 100 of the crystal's atoms. PBEsol, RPBE and LAK take the same structure, scaled to their own volume of the crystal. It's the cold, dilute limit, with no phonons, clusters or Kondo effect, and with no spin–orbit coupling unless that is named.", "our tests": "In our r²SCAN tests on about ten symmetric defects in six good metals, a denser mesh or a smearing of 0.04 eV changed the resistivity by at most 2%, and a cell of half the size by at most 4% (or 5% for one very weak scatterer). On 28 impurities' places, about twice as many fresh starts of the same kinds found nothing lower by more than about 0.01 eV, but other kinds of start often did. The functionals' spread is no bound on the error. Where H, B, C, N, O, F, P, S, Cl or Ar stands for a host atom, it was also searched from farther off that site. That found a lower form or pair at about one site in five, as their records say. Other guests had that search only in a few roomy hosts. About 600 of the searched sites also had a wider search in VASP, which led to a still lower form or pair at about 4% of them, so some of the rest probably have one too.", "lab check": "This method passed its lab check on elemental metals. The main method differed from the measured residual resistivities of 67 solutes and vacancies, in 12 elemental metals, by 30% on average, where our limit for passing is 35%. The 6 vacancies were off by a factor of 1.6 on average (5 too high), and the 12 solutes in cobalt by a factor of 1.6 on average (11 too low). The worst was a magnetic solute, too low by a factor of 4.9 in r²SCAN, but within a quarter in three other functionals. The main method differed from 6 less certain values, among them Ru's only two, by a factor of 2.3 on average. We found no measurement for Rh, Ir or a compound.", "host": {"formula": "Ni2Si", "structure": "δ phase", "space group": "Pnma (62)", "a, b and c in r²SCAN, Å": [4.929, 3.699, 7.012]}, "defects": [{"defect": "Cu on the Si site", "the added resistivity in the dilute limit, in µΩ·cm per at.%, as a mean over directions": {"r²SCAN": 10.8, "PBEsol": 10.7, "RPBE": 11.0, "LAK": 11.1}, "the methods' range, as % of their mean": 4, "that resistivity along each axis, in r²SCAN": {"a": 10.2, "b": 10.1, "c": 12.0}, "that resistivity from the small cell, in r²SCAN": {"relaxed": 10.5, "with the host's atoms left on their sites": 12.6}, "the relaxed defect, in r²SCAN": {"nearest atoms' distances from it, Å (and those of their sites in the perfect crystal)": ["2 Ni at 2.37 (2.31)", "1 Ni at 2.37 (2.32)", "2 Ni at 2.38 (2.27)", "1 Ni at 2.42 (2.33)", "1 Ni at 2.43 (2.40)", "1 Ni at 2.56 (2.57)", "2 Ni at 2.63 (2.62)", "1 Si at 2.94 (3.05)"], "largest move of a host atom, Å": 0.13, "distance from the site's middle, Å": 0.11, "swelling of the crystal at a fixed number of sites, Å³, from the stress": 0.3, "Bader charge, e": 0.02, "host atoms' median Bader charges, e": {"Si": 0.56}}, "search": {"starts": 1}}, {"defect": "Cu on the Ni site 4c (number 1)", "the added resistivity in the dilute limit, in µΩ·cm per at.%, as a mean over directions": {"r²SCAN": 3.17, "PBEsol": 3.07, "RPBE": 3.1, "LAK": 3.43}, "the methods' range, as % of their mean": 11, "that resistivity along each axis, in r²SCAN": {"a": 3.16, "b": 3.08, "c": 3.27}, "that resistivity from the small cell, in r²SCAN": {"relaxed": 2.97, "with the host's atoms left on their sites": 3.56}, "the relaxed defect, in r²SCAN": {"nearest atoms' distances from it, Å (and those of their sites in the perfect crystal)": ["2 Si at 2.39 (2.34)", "1 Ni at 2.51 (2.49)", "1 Si at 2.51 (2.46)", "2 Ni at 2.52 (2.52)", "2 Ni at 2.54 (2.57)", "2 Si at 2.57 (2.52)", "2 Ni at 2.64 (2.65)", "1 Ni at 2.64 (2.66)"], "largest move of a host atom, Å": 0.06, "distance from the site's middle, Å": 0.07, "swelling of the crystal at a fixed number of sites, Å³, from the stress": 1.7, "Bader charge, e": 0.03, "host atoms' median Bader charges, e": {"Si": 0.56}}, "search": {"starts": 1}}, {"defect": "Cu on the Ni site 4c (number 2)", "the added resistivity in the dilute limit, in µΩ·cm per at.%, as a mean over directions": {"r²SCAN": 3.21, "PBEsol": 3.03, "RPBE": 3.12, "LAK": 3.64}, "the methods' range, as % of their mean": 19, "that resistivity along each axis, in r²SCAN": {"a": 2.5, "b": 3.36, "c": 3.77}, "that resistivity from the small cell, in r²SCAN": {"relaxed": 3.14, "with the host's atoms left on their sites": 3.41}, "the relaxed defect, in r²SCAN": {"nearest atoms' distances from it, Å (and those of their sites in the perfect crystal)": ["1 Si at 2.36 (2.29)", "2 Si at 2.36 (2.31)", "1 Si at 2.37 (2.26)", "1 Ni at 2.53 (2.55)", "2 Ni at 2.54 (2.57)", "2 Ni at 2.60 (2.61)", "1 Ni at 2.62 (2.65)", "2 Ni at 2.66 (2.67)", "1 Si at 2.80 (2.73)"], "largest move of a host atom, Å": 0.12, "swelling of the crystal at a fixed number of sites, Å³, from the stress": 1.8, "Bader charge, e": -0.11, "host atoms' median Bader charges, e": {"Si": 0.56}}, "search": {"starts": 1}}], "where it sits": {"about": "Each place's energy over the lowest one's, in eV, with any host atom that it replaces returned to the crystal. Vibrations are left out, and this doesn't say how much dissolves. The energies depend on the host's chemical potentials, and are given at the two outer bounds, where one of its own point defects costs nothing. A compound that forms a second phase first can stop an eV or more short of either. A functional is left out if those defects lack it, or if in it they would form by themselves. A place that is lowest at both bounds is lowest at any composition, and otherwise these don't settle it.", "at the bound that is rich in Ni": {"on the Si site": {"r²SCAN": 0.0, "PBEsol": 0.0, "RPBE": 0.0}, "on the Ni site 4c (number 1)": {"r²SCAN": 1.01, "PBEsol": 0.98, "RPBE": 0.93}, "on the Ni site 4c (number 2)": {"r²SCAN": 1.15, "PBEsol": 1.11, "RPBE": 1.05}}, "at the bound that is rich in Si": {"on the Si site": {"r²SCAN": 2.35, "PBEsol": 2.28, "RPBE": 2.13}, "on the Ni site 4c (number 1)": {"r²SCAN": 0.0, "PBEsol": 0.0, "RPBE": 0.0}, "on the Ni site 4c (number 2)": {"r²SCAN": 0.14, "PBEsol": 0.13, "RPBE": 0.12}}, "halfway between those": {"on the Si site": {"r²SCAN": 0.67, "PBEsol": 0.65, "RPBE": 0.6}, "on the Ni site 4c (number 1)": {"r²SCAN": 0.0, "PBEsol": 0.0, "RPBE": 0.0}, "on the Ni site 4c (number 2)": {"r²SCAN": 0.14, "PBEsol": 0.13, "RPBE": 0.12}}}, "series": ["The resistivity of Cu in place of an atom in conductors for wiring", "The resistivity of foreign atoms on the Si site of Ni2Si", "The resistivity of foreign atoms on the Ni site 4c (number 1) of Ni2Si", "The resistivity of foreign atoms on the Ni site 4c (number 2) of Ni2Si"], "structures, in r²SCAN": {"crystal": {"primitive vectors, Å": [[0.0, -3.699, 0.0], [-4.9287, 0.0, 0.0], [0.0, 0.0, -7.0117]], "atoms, Å": ["Si -1.0332 -2.7742 -6.2098", "Si -3.8955 -0.9247 -0.8019", "Si -3.4975 -2.7742 -4.3077", "Si -1.4312 -0.9247 -2.7039", "Ni -0.2097 -2.7742 -1.4455", "Ni -4.719 -0.9247 -5.5661", "Ni -2.6741 -2.7742 -2.0603", "Ni -2.2546 -0.9247 -4.9514", "Ni -0.8422 -2.7742 -3.9257", "Ni -4.0865 -0.9247 -3.086", "Ni -3.3066 -2.7742 -6.5918", "Ni -1.6221 -0.9247 -0.4198"], "supercell, in primitive vectors": [[0, 0, 2], [2, 2, 1], [-2, 2, -1]]}, "Cu on the Si site": {"place in the crystal, Å": [-1.033, -2.774, -6.21], "nearest atoms, from there": ["Cu 0.105 0 -0.031", "Ni -2.296 0 -0.379", "Ni 0.111 0 2.34", "Ni -0.599 -1.898 -1.263", "Ni -0.599 1.898 -1.263", "Ni 1.278 -1.943 0.695", "Ni 1.278 1.943 0.695", "Ni 0.817 0 -2.342", "Ni -1.214 -1.891 1.24", "Ni -1.214 1.891 1.24", "Ni 2.646 0 -0.37", "Si 2.341 0 1.873", "Si -2.38 0 1.895", "Si 1.987 -1.835 -1.564", "Si 1.987 1.835 -1.564", "Ni -1.648 0 -2.857", "Si -0.008 -3.704 -0.007", "Si -0.008 3.704 -0.007", "Si -2.856 -1.843 -1.596", "Si -2.856 1.843 -1.596", "Si -0.424 -1.86 3.508", "Si -0.424 1.86 3.508", "Si -0.396 -1.847 -3.519", "Si -0.396 1.847 -3.519", "Ni 1.851 -1.847 3.143", "Ni 1.851 1.847 3.143"]}, "Cu on the Ni site 4c (number 1)": {"place in the crystal, Å": [-0.21, -2.774, -1.446], "nearest atoms, from there": ["Cu 0 0 -0.069", "Si 1.278 -1.891 0.656", "Si 1.278 1.891 0.656", "Si -0.841 0 2.302", "Ni -1.385 -1.832 1.018", "Ni -1.385 1.832 1.018", "Ni -2.457 0 -0.618", "Ni 2.461 0 -0.61", "Ni -0.651 0 -2.49", "Ni 1.817 0 1.845", "Si -1.263 -1.877 -1.29", "Si -1.263 1.877 -1.29", "Ni 1.035 -1.857 -1.631", "Ni 1.035 1.857 -1.631", "Si 1.632 0 -2.857", "Ni 0.423 -1.852 2.88", "Ni 0.423 1.852 2.88", "Ni -3.094 0 1.86", "Ni 0 -3.704 0", "Ni 0 3.704 0", "Ni 3.535 -1.852 1.029", "Ni 3.535 1.852 1.029", "Si -3.67 -1.851 0.642", "Si -3.67 1.851 0.642", "Si 3.704 -1.85 -1.258", "Si 3.704 1.85 -1.258", "Si -3.28 0 -2.866"]}, "Cu on the Ni site 4c (number 2)": {"place in the crystal, Å": [-0.842, -2.774, -3.926], "nearest atoms, from there": ["Cu 0.049 0 -0.003", "Si -0.598 -1.886 1.253", "Si -0.598 1.886 1.253", "Si -0.177 0 -2.347", "Si 2.394 0 -0.373", "Ni -1.408 -1.823 -1.006", "Ni -1.408 1.823 -1.006", "Ni 0.62 0 2.465", "Ni -1.824 0 1.824", "Ni 1.688 -1.844 0.831", "Ni 1.688 1.844 0.831", "Ni 1.048 -1.837 -1.641", "Ni 1.048 1.837 -1.641", "Si -2.724 0 -0.4", "Ni 3.098 0 1.884", "Ni -2.458 0 -2.666", "Ni 2.457 0 -2.669", "Ni -0.008 -3.7 0.002", "Ni -0.008 3.7 0.002", "Ni -3.247 -1.854 0.84", "Ni -3.247 1.854 0.84", "Ni -0.782 -1.861 -3.508", "Ni -0.782 1.861 -3.508", "Ni -0.778 -1.849 3.519", "Ni -0.778 1.849 3.519", "Si 1.869 -1.848 3.12", "Si 1.869 1.848 3.12"]}}, "run_times": ["r²SCAN relaxation of the perfect crystal in our DFT code (12 atoms): 24 s on 8 vCPUs (AMD EPYC).", "r²SCAN relaxations from several starts, without symmetry, in our DFT code, 3 runs (72 atoms): 652 to 773 s each on 16 vCPUs (AMD EPYC, AMD EPYC 9755, Intel Xeon 6975P-C).", "r²SCAN search for lower electronic states in our DFT code, 3 runs (72 atoms): 901 to 1,142 s each on 16 vCPUs (AMD EPYC, Intel Xeon).", "PBEsol stresses of the perfect crystal, for its volume, in our DFT code (12 atoms): 58 s on 8 vCPUs (AMD EPYC).", "PBEsol search for lower electronic states in our DFT code, 3 runs (72 atoms): 563 to 973 s each on 16 vCPUs (AMD EPYC 9755, AMD EPYC 9R45, Intel Xeon 6975P-C).", "RPBE stresses of the perfect crystal, for its volume, in our DFT code (12 atoms): 58 s on 8 vCPUs (AMD EPYC).", "RPBE search for lower electronic states in our DFT code, in which at least one calculation stopped for want of memory, 3 runs: 388 to 719 s each on 16 vCPUs (AMD EPYC, AMD EPYC 9755, Intel Xeon).", "RPBE search for lower electronic states in our DFT code, 3 runs (72 atoms): 25 to 29 s each on one H100.", "r²SCAN relaxation in our DFT code, 3 runs (192 atoms): 459 to 776 s each on 16 vCPUs (AMD EPYC 9755, Intel Xeon, Intel Xeon 6975P-C).", "r²SCAN residual resistivity in our DFT code, 9 runs (72 to 192 atoms): 328 to 835 s each on 16 vCPUs (AMD EPYC, AMD EPYC 9R45, Intel Xeon, Intel Xeon 6975P-C).", "PBEsol residual resistivity in our DFT code, 3 runs (192 atoms): 309 to 667 s each on 16 vCPUs (AMD EPYC, AMD EPYC 9755, Intel Xeon).", "RPBE residual resistivity in our DFT code, 3 runs (192 atoms): 349 to 892 s each on 16 vCPUs (AMD EPYC 9755, AMD EPYC 9R45, Intel Xeon Platinum 8488C).", "LAK stresses of the perfect crystal, for its volume, in our DFT code (12 atoms): 73 s on 8 vCPUs (AMD EPYC).", "LAK residual resistivity in our DFT code, 3 runs (192 atoms): 531 to 935 s each on 16 vCPUs (AMD EPYC 9755, Intel Xeon).", "r²SCAN single point on the perfect supercell in our DFT code, 2 runs (72 to 192 atoms): 26 to 31 s each on 16 vCPUs (AMD EPYC).", "PBEsol single point on the perfect supercell in our DFT code (192 atoms): 29 s on 16 vCPUs (AMD EPYC).", "RPBE single point on the perfect supercell in our DFT code (192 atoms): 29 s on 16 vCPUs (AMD EPYC).", "r²SCAN stresses of the perfect crystal, for its volume, in our DFT code (12 atoms): 62 s on 8 vCPUs (AMD EPYC)."]}